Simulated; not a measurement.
{"formula": "RbNdMo2O8", "space_group": "Pbcn", "property": "doping limits", "method": {"name": "r²SCAN supercells of the charged native defects, at one k-point, corrected for their size, and set against HSE06's band edges", "program": "VASP 6.6.1, with our DFT code for the band edges and the permittivity, and pydefect 0.10.1 for the correction", "known_error": "Where two crystals' limits differed by 0.75 eV or more, the one with the lower value had reached the higher measured carrier density in 26 of 26 p-type pairs, mostly against three oxides, and 36 of 47 n-type ones, and in wide gaps the limits can be too hopeful by 0.7 eV or more."}, "notes": ["A limit is the Fermi level at which the first of these native defects costs nothing, and says nothing of whether a dopant dissolves or is shallow.", "The remaining notes are on the crystal's structure and ground state.", "Nd is calculated as trivalent, with its 4f electrons held in the core, so their moment and levels are left out. Its PAW file is pslibrary's, regenerated with an added f projector that was set by agreement with VASP.", "The gap in r²SCAN is usually too narrow, but the 4f levels that are left out, above all Pr's and Tb's, can really lie inside a wide gap, and make the real one narrower still."], "values": {"host_band_gap_eV": 5.13, "p_type_limit_above_valence_band_eV": 1.88, "n_type_limit_below_conduction_band_eV": null, "growth_for_these_limits": "the best for each doping", "are_only_lower_bounds": true}, "structure": {"cell": {"a": 5.184, "b": 19.056, "c": 8.261}, "sites": [["Rb", "4c", 0, 0.2299, 0.25], ["Nd", "4c", 0, 0.9933, 0.25], ["Mo", "8d", 0.0197, 0.3995, 0.5158], ["O", "8d", 0.1034, 0.3156, 0.9748], ["O", "8d", 0.2348, 0.4091, 0.683], ["O", "8d", 0.2205, 0.4015, 0.3431], ["O", "8d", 0.2452, 0.4629, 0.0011]], "relaxed_in": "r²SCAN", "starting_structure": "a measured one from the Crystallography Open Database"}, "ground_state": {"method": "r²SCAN", "program": "our DFT code", "energy_above_hull_meV_per_atom": 0, "magnetic_order_without_4f_moments": "none"}, "notes_on_the_results": {"notes": ["The limits are from vacancies of Rb, Nd, Mo and O; the vacancy of a whole MoO₄ ion; interstitial Rb, Nd, Mo and O; the antisites O on Rb, O on Nd, O on Mo, Rb on O, Nd on O, Nd on Rb, Mo on O, Mo on Rb, Mo on Nd, Rb on Nd and Nd on Mo. Of the sites of O, only three were calculated. Net charges are in brackets, with any spin. With its electrons paired, each is taken at its usual charges, or, if it has none, at growing charges of both signs, up to one that is too great for it, and beyond 4 only as far as its ions' full charges lead. Unpaired electrons are tried where one of those states has a level for them. A listed state needn't be the defect's stable one anywhere in the gap, and at a high charge may include carriers that the host traps beside it. No molecular ion was calculated as an interstitial. The supercell has 96 atoms, and its images lie 9.8 Å apart. There, at one mean-value k-point, away from Γ, VASP relaxed 157 defect structures with PBEsol, and then, with r²SCAN, each defect's best at each charge that it held. A relaxation stops, often at its first step in the second functional, once it is predicted to gain under 4 meV more in the first or 8 meV in the second, and that gain is counted. One that runs out of steps may have up to 50 meV left. The size correction (after Kumagai and Oba) uses a static permittivity taken as 6.3 to 10.4 by axis. In our DFT code's perturbation theory with r²SCAN a polar vibration is too near zero in frequency to fix the permittivity, and that vibration is taken as real and very soft.", "Aligned by the mean electrostatic potential, HSE06's valence-band top lies 0.70 eV below r²SCAN's, and its conduction-band bottom 0.36 eV above r²SCAN's, whose gap is 4.07 eV with the supercell's settings. The 4f electrons of Nd are held in the core, so any band edge, level or trapping that they would bring is left out. HSE06 can make a gap this wide too narrow, and both limits too hopeful. In our tests the limits were up to 0.7 eV too hopeful in main-group oxides and nitrides, and the gaps fell shortest in salts, while those of titanates and a tantalate were about right. The chemical potentials are bounded by the crystal's competing phases, calculated in our DFT code with r²SCAN at 0 K, and by O₂ at 1000 K and 1 bar, with free energies from CODATA and the NIST-JANAF tables. Any lower form of its own formula is ignored.", "p-type limit: 1.88 eV, counted from the valence-band top into the gap. With the Fermi level there, interstitial Rb (+) and Nd on Rb (2+) cost nothing. This is in the growth that favours p-type doping most, with chemical potentials, counted from the elements at 0 K, of −3.40 eV for Rb, −8.97 eV for Nd, −5.12 eV for Mo and −1.10 eV for O, in equilibrium with O₂ gas at 1000 K and 1 bar and solid Rb₂Mo₃O₁₀ from the Materials Project.", "In that growth, with the Fermi level at the valence-band top, the formation energies, in the order in which the donors would pin it, are −1.88 eV for interstitial Rb (+), −3.75 eV for Nd on Rb (2+), −5.08 eV for interstitial Nd (3+), −4.05 eV for Rb on O (3+), −8.10 eV for interstitial Mo (6+), −6.70 eV for interstitial Mo (5+, spin 1/2), −6.69 eV for Nd on O (5+), −2.50 eV for the O vacancy (2+), −3.68 eV for Mo on Nd (3+), −2.35 eV for the MoO₄ vacancy (2+), −2.34 eV for Mo on Nd (2+, spin 1/2), −3.73 eV for Nd on O (4+, spin 1/2), −1.67 eV for Rb on O (2+, spin 1/2), −4.87 eV for Mo on O (7+, spin 3/2), −0.91 eV for interstitial Nd (2+, spin 1/2), −0.95 eV for Nd on O (3+), −1.80 eV for Mo on O (6+, spin 1), −0.45 eV for Mo on O (5+, spin 1/2), 0.27 eV for the O vacancy (+, spin 1/2), 1.38 eV for Mo on O (4+, spin 1), 0.60 eV for Nd on Rb (+, spin 1/2), 1.29 eV for O on Rb (2+, spin 3/2), 3.02 eV for Mo on O (3+, spin 1/2), 2.99 eV for Nd on O (2+, spin 1/2), 1.62 eV for the MoO₄ vacancy (+, spin 1/2), 1.93 eV for Rb on O (+), 5.14 eV for Mo on O (2+), 3.95 eV for O on Rb (+), 6.03 eV for O on Nd (+, spin 1), 7.11 eV for Nd on O (+, spin 1), 8.10 eV for Mo on O (+, spin 1/2) and 8.67 eV for O on Mo (+, spin 1/2). For a lower form of O on Rb (+), O on Rb (3+), O on Mo (2+), a lower form of Mo on O (4+, spin 1), a lower form of Mo on O (6+, spin 1), a lower form of Mo on O (7+, spin 3/2) and Mo on Rb (5+) there is only a rough estimate from PBEsol, by which each would pin the Fermi level later. Interstitial Rb (+) has 6 O at 2.77 to 2.99 Å and 2 Rb at 3.30 Å.", "n-type limit: not settled, since a calculation gave no energy for the Mo vacancy (6−), which might pin first. The structures that did settle put it at −0.02 eV or more, counted from the conduction-band bottom into the gap. Only with the Fermi level at that value would interstitial O (2−) and Rb on Nd (2−) cost nothing. This is with chemical potentials, counted from the elements at 0 K, of −1.83 eV for Rb, −4.92 eV for Nd, −0.43 eV for Mo and −2.98 eV for O, in equilibrium with solid NdMo₅O₈ and solid Nd₅Mo₂O₁₂ (structure by analogy). The limit depends on how stable solid Nd₅Mo₂O₁₂ really is, for which only a predicted structure was used.", "In that growth, with the Fermi level at the conduction-band bottom, the formation energies, in the order in which the acceptors would pin it, are 0.04 eV for interstitial O (2−), 0.04 eV for Rb on Nd (2−), 0.11 eV for the Rb vacancy (−), 1.13 eV for the Nd vacancy (3−), 2.00 eV for Nd on Mo (3−), 3.14 eV for Nd on Mo (2−, spin 1/2), 3.93 eV for the Nd vacancy (2−, spin 1/2), 4.01 eV for O on Rb (2−, spin 1/2), 6.07 eV for O on Nd (3−), 8.16 eV for O on Mo (4−, spin 1), 2.35 eV for interstitial O (−, spin 1/2), 4.77 eV for Nd on O (2−, spin 3/2), 4.97 eV for Mo on O (2−), 2.99 eV for Rb on O (−), 9.33 eV for O on Mo (3−, spin 1/2), 3.42 eV for Rb on Nd (−, spin 1/2), 7.09 eV for O on Nd (2−, spin 1/2), 4.47 eV for O on Rb (−), 5.24 eV for Mo on O (−, spin 1/2), 11.48 eV for O on Mo (2−), 6.26 eV for Nd on O (−), 10.04 eV for O on Nd (−) and 13.47 eV for O on Mo (−, spin 3/2). For O on Nd (5−) there is only a rough estimate from PBEsol, by which it would pin the Fermi level later. Interstitial O (2−) has 2 Mo at 2.12 Å, 4 O at 2.45 to 2.52 Å and 2 Nd at 2.49 Å, and 2 O atoms have moved 0.8 Å away from it.", "The O vacancy (3+), interstitial Mo (7+), O on Nd (3+), O on Nd (2+), O on Mo (4+), O on Mo (3+), Rb on O (4+), Nd on O (6+) and Mo on O (8+) are left out, since each doesn't hold that charge here, and takes electrons from the valence band or from distant atoms. O on Rb (3−), O on Mo (6−), O on Mo (5−), Rb on O (3−), Rb on O (2−), Nd on O (3−), Nd on Mo (4−), Mo on O (4−) and Mo on O (3−) are left out, since each doesn't hold that charge here, and gives electrons to the conduction band or to distant atoms. O on Nd (4−) is left out, since it gave no energy, so a limit may in truth lie deeper in the gap. Whether a defect holds a charge was tested only in PBEsol or r²SCAN, so a state that is left out might be held with the Fermi level between r²SCAN's band edge and HSE06's. One of the runs for each of Mo on O (5+, spin 1/2) and O on Rb (3−) gave no usable energy, so a cheaper form may have been missed. A hole or an electron in a wide orbital that is made of a band's own states is taken to move with that band's edge from r²SCAN to HSE06. The formation energies above include that change, which is 0.36 eV for O on Mo (4−, spin 1) and 0.72 eV for Nd on O (−)."]}, "run_times": {"this_property": ["Our DFT code, r²SCAN single point (48 atoms, 12 k-points): 31 s on 4 vCPUs (AMD EPYC).", "Our DFT code, HSE06 single point with band energies (48 atoms, 8 k-points, bands at 1 k-point): 2.8 min on 32 vCPUs (AMD EPYC).", "Our DFT code, r²SCAN single point with band energies (48 atoms, 24 k-points, bands at 4 k-points): 17 s on 16 vCPUs (AMD EPYC).", "Our DFT code, r²SCAN DFPT Γ-point phonons, permittivity and Born charges with their ground state (48 atoms, 12 k-points): 29 min on 16 vCPUs (AMD EPYC).", "pydefect, finite-size charge corrections, 218 runs: 2 to 5 s each on 4 vCPUs, summing to 9.4 min.", "Its runs, timed or not, include those on the perfect crystal, and any on an element, but not those behind its hull of competing phases."]}}